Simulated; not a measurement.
{"formula": "RbTl2CdBr5", "space_group": "I4/mcm", "property": "orbital make-up of the electronic states", "method": {"name": "r²SCAN+rVV10, with Löwdin's projections of the states", "program": "our DFT code", "known_error": "In our tests on 61 crystals, our DFT code and VASP agreed within 0.05 eV on a centre and 1 point on a share nine times in ten, but another choice of orbitals often changes a share by 10 to 60% of itself, and typically moves a centre by 0.1 eV, or by 0.3 for an early metal's d and 0.7 for a metal's p."}, "notes": ["Our DFT code projects the states on free atoms' orbitals, made orthogonal by Löwdin's method, and our own script averages over energy, so counts and shares are approximate.", "A shell's centre is the mean energy of the middle 80% of its filled states, over all its element's atoms, and its marks are the means around their 10% and 90% points. Its count includes its share of the bonds, so a formally empty shell has one too.", "In our tests against measurement (in arXiv:1505.05245 and arXiv:2007.11150), r²SCAN put the d states of Zn and Cd 1.6 to 3.2 eV too high.", "Energies are from the valence-band top, and states are counted down to −17 eV. A shell may have gaps between its marks, so its centre is a mean and needn't be a level. Weight in a distant band can pull a mark far out, and the centre too.", "The shares of the highest filled and the lowest empty state are means over any states that are degenerate with them. Those within 0.3 eV can differ, since a flatter band nearby can outweigh that state.", "These states are calculated without spin–orbit coupling, which would split Br 4p, Rb 4p and Tl 6p.", "The remaining notes are on the crystal's structure and ground state.", "Without spin–orbit coupling, the gap in r²SCAN+rVV10 of a halide of Tl or Pb is typically about 10% too narrow.", "With spin–orbit coupling a gap in r²SCAN+rVV10 is usually too narrow, so it needn't be nearer the real one than the gap without."], "caution": "Some of these results are doubtful; see the notes after them.", "structure": {"cell": {"a": 8.559, "c": 15.969}, "sites": [["Rb", "4a", 0, 0, 0.25], ["Tl", "8h", 0.1494, 0.6494, 0], ["Cd", "4b", 0, 0.5, 0.25], ["Br", "4c", 0, 0, 0], ["Br", "16l", 0.1668, 0.6668, 0.3524]], "relaxed_in": "r²SCAN+rVV10", "starting_structure": "a calculated one from the Alexandria database"}, "values": {"filled_shells": {"Rb 4p": {"electrons_per_atom": 6.0, "centre_eV": -9.76, "lower_mark_eV": -9.8, "upper_mark_eV": -9.7}, "Tl 6s": {"electrons_per_atom": 1.9, "centre_eV": -3.64, "lower_mark_eV": -5.1, "upper_mark_eV": -0.6}, "Tl 6p": {"electrons_per_atom": 0.9, "centre_eV": null, "lower_mark_eV": null, "upper_mark_eV": -1.0}, "Cd 4d": {"electrons_per_atom": 10.0, "centre_eV": -7.91, "lower_mark_eV": -8.0, "upper_mark_eV": -7.7}, "Br 4p": {"electrons_per_atom": 5.5, "centre_eV": -1.77, "lower_mark_eV": -3.6, "upper_mark_eV": -0.6}}, "shares_within_0.3_eV_of_the_valence_band_top_percent": {"Br 4p": 74, "Tl 6s": 22, "Tl 6p": 3, "the rest": 1}, "shares_within_0.3_eV_of_the_conduction_band_bottom_percent": {"Tl 6p": 43, "Br 4p": 16, "Tl 6s": 1, "the rest": 40}, "shares_of_the_highest_filled_state_percent": {"Br 4p": 72, "Tl 6s": 26, "Tl 6p": 1, "the rest": 1}, "shares_of_the_lowest_empty_state_percent": {"Tl 6p": 36, "Br 4p": 19, "the rest": 46}}, "ground_state": {"method": "r²SCAN+rVV10", "program": "our DFT code", "energy_above_hull_meV_per_atom": 20, "magnetic_order": "none"}, "notes_on_the_results": {"notes": ["Part of Tl 6p lies far down, among the s bands, which pull its lower mark down to −14.2 eV, and can pull its centre too, which comes out at −4.41 eV, so neither is given as a value.", "The highest energy at which Rb 4p holds most of the states is −9.70 eV, and the next band begins 1.70 eV above that.", "The rest of the states lies in shells that aren't named, such as most elements' outer s, or in no orbital, as between the atoms. At the conduction-band bottom it is so large that the named shells are a poor description. Most metals' empty p shells aren't projected on, so their neighbours' counts and shares take in part of that weight."]}, "run_times": {"this_property": ["Our DFT code, r²SCAN+rVV10 single point with density of states (18 atoms, 4×4×4 k-mesh, 8×8×8 k-mesh for the density of states): 18 s on 16 vCPUs (AMD EPYC)."]}}